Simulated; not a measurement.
{"material": "amorphous Ta₅₈Ga₄₂ oxide", "family": "optical oxide films and glasses", "design": {"base": "Ta", "second": "Ga", "second_percent": 42, "third": null, "third_percent": 0, "fourth": null, "fourth_percent": 0}, "nominal_atomic_percent": {"Ga": 13.64, "O": 67.53, "Ta": 18.83}, "method": "One cell of this glass, which learned potentials quenched from the melt and DFT then relaxed. One cell's values scatter about the glass's. Springs kept the hot anions from pairing. So fast a quench leaves more disorder than a real glass has, and the composition may really crystallise or unmix. VASP then calculated the cells in r²SCAN+rVV10 at one k-point, without spin. A learned potential proposes how the ions follow a strain or a field, and directions in which it slides are pinned. That can leave one cell's modulus a fifth too high. The moduli are Voigt's averages, an upper bound. Neighbours are counted within 1.32 times the cation's usual distance to its three nearest anions, and their means are over the cations. The mean bond length averages each kind of bond's median. The formation energy is from the elements' crystals and molecules, with no correction. The electrons' responses are plain r²SCAN's. The spectrum is of independent electrons on a finer mesh, with the empty bands raised by HSE06's shift. Tauc's line is fitted where α is 30,000 to 200,000 per cm, and no gap is given where it ends well below the cells' lowest transitions. The index is at 633 nm, from ε∞ in a finite field, with that spectrum's dispersion.", "check_against_measurements": {"summary": "Against measurements on dense films and bulk glasses of oxides and oxynitrides, this method's mean error, and its root-mean-square error in a change, were: density 1% low and 5% (45 cases); Young's modulus 18% low and 21% (29 cases); index 1% high and 3% (34 cases); dielectric constant κ 3% low and 37% (76 cases); Tauc gap 13% low and 23% (31 cases, and 1 with no value). Over amorphous materials of all sorts, they were 1% high and 2% for 50 bond lengths, and 1% high and 13% for 53 coordination numbers. No formation energy or thermal conductivity was compared.", "properties": {"density": {"bar": "met", "least_change_taken_as_resolved": "12%"}, "Young's modulus": {"bar": "missed, with an error in a change of 21% (23% among films), against a bar of 11% and 64% for predicting no change", "least_change_taken_as_resolved": "26%"}, "refractive index": {"bar": "missed, with an error in a change of 4.1% among films, against a bar of 3.5% and 19% for predicting no change", "least_change_taken_as_resolved": "7%"}, "dielectric constant κ": {"bar": "missed, with an error in a change of 37% (45% among films), against a bar of 15% and 90% for predicting no change", "least_change_taken_as_resolved": "57%"}, "Tauc gap": {"bar": "missed, with an error in a change of 23%, against a bar of 9% and 39% for predicting no change", "least_change_taken_as_resolved": "26%"}, "mean bond length": {"bar": "missed, with an error in a change of 2.7% among films, against a bar of 2% and 22% for predicting no change", "least_change_taken_as_resolved": "4%"}, "mean coordination number": {"bar": "missed, with an error in a change of 13% (15% among films), against a bar of 10% and 69% for predicting no change", "least_change_taken_as_resolved": "17%"}}}, "atoms_in_the_cell": {"Ga": 13, "O": 67, "Ta": 19}, "density_g_per_cm3": 6.964, "youngs_modulus_gpa": 111.521, "mean_coordination": 5.344, "mean_bond_length_angstrom": 1.938, "formation_energy_ev_per_atom": -2.661, "static_dielectric_constant": 17.503, "refractive_index": 2.025, "tauc_gap_ev": 4.647, "bulk_modulus_gpa": 82.586, "shear_modulus_gpa": 43.736, "electronic_dielectric_constant": 3.954, "hse06_gap_between_levels_at_gamma_ev": 4.57, "failures": [], "structure_from_the_learned_potential": {"cubic_cell_side_angstrom": 10.936, "positions_angstrom": {"Ga": [[10.264, 3.279, 3.502], [1.978, 3.395, 5.458], [8.682, 4.148, 0.734], [10.571, 10.865, 7.461], [7.845, 9.781, 2.046], [10.728, 6.387, 0.763], [0.117, 5.27, 7.081], [8.833, 1.955, 8.951], [5.854, 1.438, 6.625], [5.22, 4.355, 1.605], [7.727, 8.223, 4.952], [9.789, 1.301, 0.798], [4.63, 7.267, 3.608]], "O": [[2.923, 6.468, 3.172], [1.291, 7.715, 5.234], [6.579, 0.159, 3.347], [9.182, 5.585, 6.972], [7.444, 2.376, 4.911], [2.17, 0.443, 8.946], [10.592, 1.461, 8.417], [1.638, 2.618, 10.642], [4.414, 6.58, 5.317], [8.716, 0.664, 2.217], [4.024, 0.504, 2.66], [4.546, 0.771, 7.747], [9.292, 5.74, 1.715], [5.957, 8.526, 4.491], [2.017, 2.283, 3.964], [4.088, 8.992, 10.294], [4.507, 8.919, 2.668], [7.01, 4.839, 1.073], [3.354, 3.506, 2.021], [0.659, 9.339, 7.799], [4.607, 4.467, 10.815], [0.284, 6.821, 8.07], [6.236, 10.548, 6.035], [1.161, 5.218, 0.531], [6.286, 10.196, 8.984], [6.644, 1.927, 1.134], [8.297, 0.62, 10.27], [8.617, 9.511, 3.898], [3.341, 9.771, 4.968], [5.591, 3.094, 3.035], [8.184, 6.692, 4.076], [9.59, 3.959, 5.122], [2.282, 9.576, 1.177], [8.533, 3.548, 8.018], [8.693, 7.439, 9.03], [9.24, 10.56, 6.178], [7.682, 1.125, 7.565], [0.348, 10.042, 3.137], [10.156, 1.589, 4.293], [4.385, 5.251, 7.758], [5.583, 5.916, 2.731], [1.816, 2.181, 6.748], [6.849, 5.175, 5.667], [7.184, 7.99, 1.805], [6.112, 2.368, 9.543], [1.216, 5.094, 5.595], [0.053, 2.543, 1.853], [3.405, 3.056, 8.759], [9.332, 2.76, 10.687], [4.729, 1.268, 4.993], [9.261, 9.828, 8.57], [3.23, 9.146, 7.566], [0.185, 7.959, 10.691], [0.434, 7.348, 2.374], [0.756, 10.621, 5.698], [6.663, 5.204, 9.039], [0.152, 0.096, 0.405], [5.922, 3.262, 6.958], [4.362, 0.501, 10.672], [8.598, 3.321, 2.565], [6.284, 10.225, 0.931], [9.404, 9.169, 1.255], [0.664, 4.025, 8.29], [9.493, 5.275, 10.257], [3.793, 3.796, 5.068], [0.685, 4.617, 3.128], [7.668, 8.382, 6.736]], "Ta": [[4.109, 9.865, 0.982], [7.269, 1.954, 2.958], [5.049, 3.897, 9.12], [8.427, 5.576, 8.763], [8.037, 3.78, 6.118], [1.992, 9.213, 6.14], [1.558, 3.575, 1.244], [4.955, 4.976, 6.043], [7.542, 10.077, 7.561], [1.253, 6.36, 3.776], [5.115, 10.26, 4.304], [1.588, 2.424, 8.604], [0.305, 9.449, 1.345], [10.086, 10.739, 4.44], [6.442, 0.725, 10.565], [10.424, 8.22, 8.921], [3.784, 10.502, 8.869], [3.833, 2.167, 3.526], [7.523, 6.344, 2.382]]}}, "structure_relaxed_by_dft": {"cubic_cell_side_angstrom": 10.89, "positions_angstrom": {"Ga": [[10.213, 3.294, 3.496], [1.926, 3.353, 5.418], [8.654, 4.123, 0.727], [10.537, 10.864, 7.347], [7.817, 9.694, 2.03], [10.686, 6.34, 0.724], [0.086, 5.271, 7.036], [8.786, 1.963, 8.918], [5.87, 1.452, 6.574], [5.186, 4.334, 1.601], [7.716, 8.135, 4.942], [9.76, 1.265, 0.793], [4.603, 7.223, 3.602]], "O": [[2.91, 6.457, 3.099], [1.265, 7.683, 5.2], [6.581, 0.117, 3.326], [9.097, 5.633, 6.941], [7.37, 2.354, 4.95], [2.158, 0.437, 8.895], [10.545, 1.478, 8.369], [1.612, 2.593, 10.596], [4.283, 6.563, 5.315], [8.784, 0.629, 2.333], [4.025, 0.491, 2.613], [4.549, 0.763, 7.683], [9.268, 5.685, 1.728], [5.926, 8.43, 4.513], [1.988, 2.259, 3.891], [4.071, 8.96, 10.232], [4.533, 8.884, 2.664], [6.973, 4.805, 1.051], [3.371, 3.485, 2.011], [0.661, 9.327, 7.751], [4.563, 4.479, 10.765], [0.222, 6.82, 8.039], [6.247, 10.486, 5.987], [1.196, 5.188, 0.528], [6.267, 10.154, 8.951], [6.669, 1.871, 1.155], [8.306, 0.592, 10.278], [8.575, 9.412, 3.859], [3.324, 9.742, 4.925], [5.586, 3.06, 3.041], [8.225, 6.61, 4.082], [9.498, 4.014, 5.095], [2.293, 9.496, 1.21], [8.502, 3.581, 7.996], [8.637, 7.485, 9.098], [9.168, 10.517, 6.096], [7.649, 1.134, 7.549], [0.345, 9.999, 3.126], [10.154, 1.659, 4.364], [4.312, 5.261, 7.749], [5.57, 5.837, 2.786], [1.797, 2.127, 6.707], [6.765, 5.208, 5.654], [7.133, 7.909, 1.824], [6.118, 2.38, 9.524], [1.187, 5.072, 5.55], [0.027, 2.526, 1.836], [3.394, 3.021, 8.723], [9.304, 2.744, 10.634], [4.727, 1.243, 4.964], [9.235, 9.845, 8.513], [3.221, 9.103, 7.513], [0.261, 7.922, 10.641], [0.414, 7.324, 2.351], [0.722, 10.588, 5.63], [6.63, 5.219, 9.0], [0.186, 0.072, 0.377], [5.867, 3.286, 6.964], [4.356, 0.513, 10.628], [8.541, 3.311, 2.577], [6.267, 10.152, 0.913], [9.36, 9.099, 1.194], [0.674, 4.031, 8.238], [9.484, 5.272, 10.213], [3.753, 3.758, 5.038], [0.7, 4.588, 3.097], [7.655, 8.304, 6.734]], "Ta": [[4.116, 9.828, 0.979], [7.241, 1.929, 2.984], [5.021, 3.902, 9.074], [8.387, 5.634, 8.739], [7.967, 3.815, 6.118], [1.962, 9.19, 6.096], [1.554, 3.546, 1.26], [4.876, 4.973, 6.032], [7.524, 10.016, 7.515], [1.25, 6.344, 3.748], [5.111, 10.186, 4.288], [1.567, 2.41, 8.574], [0.325, 9.38, 1.337], [9.981, 10.743, 4.335], [6.431, 0.717, 10.504], [10.384, 8.245, 8.911], [3.781, 10.449, 8.812], [3.819, 2.145, 3.51], [7.502, 6.269, 2.404]]}}, "run_times": ["melt and quench on the learned potential PET-MAD-S 1.6, 5 runs (98 to 99 atoms): 7,980 to 10,892 s each on 4 vCPUs (AMD EPYC).", "r²SCAN+rVV10 relaxation in VASP, 6 runs (98 to 99 atoms): 899 to 3,610 s each on 16 vCPUs (AMD EPYC, Intel Xeon).", "r²SCAN response to a field in VASP, 4 runs (98 to 99 atoms): 2,149 to 3,326 s each on 16 vCPUs (AMD EPYC).", "r²SCAN+rVV10 force constants in VASP, 4 runs (98 to 99 atoms): 1,285 to 1,886 s each on 16 vCPUs (AMD EPYC).", "r²SCAN+rVV10 elastic constants in VASP, 6 runs (98 to 99 atoms): 1,029 to 2,444 s each on 16 vCPUs (AMD EPYC).", "HSE06 levels in VASP, 4 runs (98 to 99 atoms): 239 to 566 s each on 16 vCPUs (AMD EPYC, Intel Xeon).", "r²SCAN optical spectrum in VASP, 4 runs (98 to 99 atoms): 518 to 946 s each on 16 vCPUs (AMD EPYC, Intel Xeon).", "melt and quench on the learned potential PET-MAD-S 1.6 (with VASP's single points, to correct its pressure) (99 atoms): 8,889 s on 4 vCPUs (AMD EPYC)."]}